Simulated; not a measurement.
{"formula": "CsTmZnTe3", "space_group": "Cmcm", "property": "the gap in a hybrid whose share of exact exchange follows the crystal's screening", "method": {"name": "a dielectric-dependent hybrid, starting from the crystal as relaxed in r²SCAN+rVV10", "program": "dft", "run_in": "DD-r²SCANH", "in_general": "DD-r²SCANH is r²SCAN with a share 1/ε∞ of exact exchange at every range. Elements beyond Ni bring spin–orbit coupling, except beside some lanthanides. Zero-point motion, narrowing wide gaps by up to 1 eV, is omitted. Allowing for both, over 39 solids (Riemelmoser et al., 2026, Nat. Commun. 17, 8323) its mean error was 0.1 eV for gaps under 4.5 eV and 0.4 above. HSE06 rivals it only below 2 eV. The DFT code gives the permittivity and the levels, and our own scripts find the band edges among them.", "caveats": ["This hybrid has no fitted number, but its authors chose r²SCAN as its base by agreement with measured band gaps, and this crystal may have been among those compared.", "Our PAW files hold the 4f electrons of Tm in the core, as those of a trivalent ion, so its 4f moments and levels are left out unless a method treats that shell by name."]}, "notes": ["The 4f electrons of Tm are held in the core, so this is the gap between the other bands, and any 4f level inside it is missed. The hybrid's stated error wasn't measured on such crystals."], "structure": {"cell": {"a": 4.346, "b": 16.742, "c": 11.509}, "sites": [["Cs", "4c", 0, 0.2549, 0.25], ["Tm", "4a", 0, 0, 0], ["Zn", "4c", 0, 0.5401, 0.25], ["Te", "4c", 0, 0.9419, 0.25], ["Te", "8f", 0, 0.3784, 0.5547]], "relaxed_in": "r²SCAN+rVV10", "starting_structure": "a measured one from the Crystallography Open Database"}, "values": {"band_gap_by_DD-r²SCANH_in_eV": 2.56, "excess_of_the_least_direct_gap_over_the_band_gap_by_DD-r²SCANH_in_eV": 0.02, "electronic_permittivity_by_r²SCAN": 6.08}, "notes_on_the_results": {"notes": ["The DFT code calculated the crystal as relaxed in r²SCAN+rVV10, with no atom moved, in the dielectric-dependent hybrid DD-r²SCANH, which here is r²SCAN with 16.5% exact exchange at every range.", "That share is the inverse of the electronic permittivity, which by perturbation theory in r²SCAN is 6.08, the mean of the principal values 4.79, 6.70 and 6.75.", "Band gap in DD-r²SCANH, without spin–orbit coupling: 2.56 eV, indirect, from Γ to the zone-boundary point k = (0, 1, 0). The least direct gap is 2.58 eV, at Γ. Here k is in the reciprocal axes of the conventional cell.", "The DFT code can't include spin–orbit coupling with that core, and with Te present the coupling may narrow the gap by some tenths of an eV or more."]}, "run_times": {"this_calculation": ["r²SCAN DFPT permittivity and Born charges with their ground state (12 atoms, 48 k-points, 768-point k-mesh for the field's response in a reduced basis): 4.7 min on 16 vCPUs (AMD EPYC).", "r²SCAN-based global hybrid single point with band energies (12 atoms, 24 k-points, bands at 3 k-points): 3.2 min on 16 vCPUs (Intel Xeon).", "Together these used 2.1 vCPU-hours."]}}